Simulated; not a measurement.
{"formula": "CrSiF6", "space_group": "P-1", "property": "effective masses", "method": {"name": "r²SCAN+U without spin–orbit coupling or phonons, as the bare bands' conductivity masses, averaged over each edge's carriers at 300 K", "program": "The DFT code and BoltzTraP2 26.3.1"}, "notes": ["A carrier's mass is the harmonic mean over directions.", "The distance to the next band is the least at one k-point, among the states within 0.1 eV of the edge.", "A density-of-states mass is that of one band with both spins which would hold as many carriers.", "The moments are held in their order, which a real crystal may have lost at 300 K. Another order, even of nearly the same energy, can halve or double a heavy mass.", "Values are capped at 50 mₑ. A heavier mass is only rough, and the interpolation's noise can make it far too light.", "These masses can depend strongly on the U, and with the same U two codes differed by a quarter in one of our tests. Real carriers in such a crystal may hop as small polarons, which are left out.", "Coordinates of k are in the reciprocal axes of the conventional cell.", "The remaining notes are on the crystal's structure and ground state.", "In our tests on five chlorides and bromides, the gap in r²SCAN with a U was up to 1.5 eV too narrow. We have tested no fluoride, whose gap may be several eV too narrow.", "r²SCAN+U can choose the wrong magnetic order, or give one to a crystal that really has none."], "caution": "Some of these results are doubtful; see the notes after them.", "structure": {"cell": {"a": 4.834, "b": 5.013, "c": 5.143, "alpha": 63.45, "beta": 89.63, "gamma": 61.05}, "sites": [["Cr", "1a", 0, 0, 0], ["Si", "1f", 0.5, 0, 0.5], ["F", "2i", 0.1585, 0.1215, 0.2668], ["F", "2i", 0.2664, 0.1283, 0.7222], ["F", "2i", 0.4265, 0.4043, 0.2934]], "relaxed_in": "r²SCAN+U (U = 1 eV on Cr)", "starting_structure": "a calculated one from the Alexandria database"}, "values": {"electron_mass_mₑ": 8.5, "electron_masses_by_direction_mₑ": {"along c": 4.1, "along a": 9.3, "normal to the ac plane": "over 50"}, "electron_density_of_states_mass_mₑ": 9.0, "effective_density_of_conduction_states_at_300_K_per_cm3": 6.8e+20, "conduction_bottom_at": "near k = (0.49, 0.29, 0.5)", "distance_to_the_next_conduction_band_of_its_spin_eV": 3.08, "distance_to_the_conduction_bottom_of_the_other_spin_eV": 2.13, "hole_mass_mₑ": 31, "hole_masses_by_direction_mₑ": {"at 13° from [01−1]": 14, "at 16° from [1−10]": "over 50", "at 13° from [101]": "over 50"}, "hole_density_of_states_mass_mₑ": 17, "effective_density_of_valence_states_at_300_K_per_cm3": 1.7e+21, "valence_top_at": "zone-boundary point k = (0, 0.5, 0.5)", "distance_to_the_next_valence_band_of_its_spin_eV": 0.98, "distance_to_the_valence_top_of_the_other_spin_eV": "over 3"}, "ground_state": {"method": "r²SCAN+U", "program": "dft", "energy_above_hull_meV_per_atom": 0, "magnetic_order": "ferromagnetic", "kind_of_order_is_decided_in_this_method": false}, "notes_on_the_results": {"notes": ["Electrons, whose edge lies at a point near k = (0.49, 0.29, 0.5): 4.11 mₑ along c, 9.32 along a and 390 normal to the ac plane, with a harmonic mean of 8.50. Their density-of-states mass, that of one band with both spins which would hold as many carriers as all their valleys do, is 9.02 mₑ. At the edge's own wavevector, the next band of its spin lies 5.22 eV higher. Among the states within 0.1 eV of the edge, that vertical distance falls to about 3.08 eV. The other spin's edge lies about 2.13 eV higher.", "Holes, whose edge lies at the zone-boundary point k = (0, 0.5, 0.5): 13.7 mₑ at 13° from [01−1], 66 at 16° from [1−10] and 110 at 13° from [101], with a harmonic mean of 30.8. Their density-of-states mass, that of one band with both spins which would hold as many carriers as all their valleys do, is 16.9 mₑ. At the edge's own wavevector, the next band of its spin lies 1.12 eV lower. Among the states within 0.1 eV of the edge, that vertical distance falls to about 0.98 eV. The other spin's edge lies about 4.38 eV lower.", "HSE06 puts the conduction bottom at zone-boundary point k = (0.5, 0.5, 0.5), so the electrons' masses may differ from these.", "The gap of these bands, 2.05 eV, is well under HSE06's, 4.16, but HSE06 can overstate the gaps of such compounds, so either may be the nearer.", "The remaining notes are on the crystal's structure and ground state.", "The lowest calculated mixture of competing phases rests on the fitted energy of Cr, with which that metal's compounds are usually off by 0.1 eV for each of its atoms, and seldom by over 0.3. Alloys and other metal-rich compounds of Cr are left out in r²SCAN+U, and one of them might lower the mixture.", "The magnetic order is undecided, since the lowest states are too close to rank with confidence.", "The gap depends on the order: in r²SCAN+U and on the same k-points, another state, with opposed spins and no net moment, has a gap that is 0.07 eV wider."], "on_the_method": {"known_error": "We have no test on magnets or on bands as narrow as its electrons' and holes', whose masses depend strongly on the functional and the U, and whose real carriers often hop as small polarons."}}, "run_times": {"this_property": ["r²SCAN+U single point with band energies, 5 runs (8 atoms, 448 k-points, spin-polarised): from 12 s (bands at 1 k-point) to 22 s (bands at 320 k-points) on 16 vCPUs (AMD EPYC), summing to 90 s.", "BoltzTraP2, band interpolation and Boltzmann transport (8 atoms, 2 bands, 554 irreducible k-points): 5 s on 4 vCPUs (Intel Xeon).", "Together these used 24 vCPU-minutes."]}}